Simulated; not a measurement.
{"formula": "TlCrMo2O8", "space_group": "Pnma", "property": "dielectric response", "method": {"name": "r²SCAN+U (U = 1 eV on Cr and 2.7 eV on Mo) finite displacements for the vibrations and the Born charges, by forces and Berry phases, and HSE06 perturbation theory for the electronic permittivity, at 0 K, in its magnetic order and averaged over that order's domains", "program": "dft", "known_error": "In our tests of this method on magnetic insulators in which HSE06 gave a value, most of them with a U, the electronic permittivity was typically 5% from the measured one (12 crystals, whose mean errors reached 10%), and the static one typically 7% (15, many measured at room temperature, whose mean errors reached 21%)."}, "notes": ["Perturbation theory here doesn't take r²SCAN with spin, so the electronic permittivity is HSE06's, on the same structure.", "The indices and the reflectance, at normal incidence, hold well below the gap and above the vibrations, and the polarisability is by Clausius and Mossotti's relation. A single permittivity is a mean over directions, and the single index and the reflectance follow from the mean electronic permittivity. The principal indices are listed lowest first, and the birefringence is their spread.", "Tensors have x along a and y in the plane of a and b, and a Born tensor is that of the atom at its site's listed position, with a row for each direction of the field. An element's sites are numbered in the structure's order.", "The listed frequencies are harmonic, at Γ and transverse, with each degenerate set given once. Stability away from Γ wasn't calculated.", "The values leave out spin–orbit coupling.", "The remaining notes are on the crystal's structure and ground state.", "In our tests on oxides, the gap in r²SCAN with a U missed measured ones by 0.5 eV on average, and was about as often too wide as too narrow.", "r²SCAN+U can choose the wrong magnetic order, or give one to a crystal that really has none."], "structure": {"cell": {"a": 14.824, "b": 5.65, "c": 8.895}, "sites": [["Tl", "4c", 0.1163, 0.25, 0.0686], ["Cr", "4c", 0.3757, 0.25, 0.1776], ["Mo", "4c", 0.2199, 0.25, 0.4909], ["Mo", "4c", 0.4738, 0.25, 0.7967], ["O", "4c", 0.1293, 0.25, 0.3702], ["O", "4c", 0.3184, 0.25, 0.3771], ["O", "4c", 0.3818, 0.25, 0.6763], ["O", "4c", 0.4378, 0.25, 0.9854], ["O", "8d", 0.0407, 0.5032, 0.7483], ["O", "8d", 0.2115, 0.5123, 0.6034]], "relaxed_in": "r²SCAN+U (U = 1 eV on Cr and 2.7 eV on Mo)", "starting_structure": "a calculated one from the Materials Project"}, "values": {"static_permittivity": 10.3, "electronic_permittivity": 3.87, "ionic_permittivity": 6.45, "refractive_index": 1.97, "principal_refractive_indices": [1.944, 1.952, 2.008], "birefringence": 0.064, "reflectance_below_the_gap": 0.106, "electronic_polarisability_Å3_per_formula_unit": 21.8, "static_permittivity_tensor": [[9.5, 0, 0], [0, 12.5, 0], [0, 0, 8.96]], "electronic_permittivity_tensor": [[3.78, 0, 0], [0, 4.03, 0], [0, 0, 3.81]], "born_charges_e": [{"site": "Tl", "mean": 1.85, "tensor": [[1.62, 0, 0.15], [0, 1.93, 0], [-0.26, 0, 2.0]]}, {"site": "Cr", "mean": 4.43, "tensor": [[4.29, 0, -0.42], [0, 4.86, 0], [-0.13, 0, 4.13]]}, {"site": "Mo1", "mean": 4.62, "tensor": [[4.58, 0, -0.23], [0, 4.85, 0], [0.04, 0, 4.43]]}, {"site": "Mo2", "mean": 4.31, "tensor": [[4.27, 0, -0.65], [0, 4.61, 0], [0.21, 0, 4.04]]}, {"site": "O1", "mean": -1.43, "tensor": [[-1.74, 0, -1.19], [0, -0.68, 0], [-0.9, 0, -1.86]]}, {"site": "O2", "mean": -2.1, "tensor": [[-2.8, 0, 1.81], [0, -0.79, 0], [1.7, 0, -2.73]]}, {"site": "O3", "mean": -1.63, "tensor": [[-2.06, 0, -1.13], [0, -1.12, 0], [-1.52, 0, -1.72]]}, {"site": "O4", "mean": -1.73, "tensor": [[-1.23, 0, 1.28], [0, -0.77, 0], [1.02, 0, -3.19]]}, {"site": "O5", "mean": -2.05, "tensor": [[-2.01, -1.39, -0.14], [-1.67, -3.09, -0.16], [-0.01, 0.04, -1.04]]}, {"site": "O6", "mean": -2.11, "tensor": [[-1.46, 0.63, 0.39], [0.54, -3.35, -1.61], [0.14, -1.35, -1.52]]}], "infrared_active_frequencies_cm-1": [40, 41, 45, 47, 57, 64, 77, 91, 111, 115, 118, 129, 140, 169, 175, 180, 194, 213, 224, 232, 247, 256, 279, 292, 311, 323, 326, 336, 338, 342, 345, 349, 361, 363, 378, 382, 391, 394, 395, 414, 423, 770, 806, 812, 814, 853, 865, 885, 899, 938, 947, 959, 963, 978, 981], "permittivity_that_each_adds": [0.05, 0.17, 1.34, 0.98, 0.29, 0.74, 0.0, 0.03, 0.0, 0.01, 0.01, 0.01, 0.02, 0.0, 0.03, 0.0, 0.07, 0.02, 0.02, 0.01, 0.0, 0.06, 0.01, 0.0, 0.01, 0.36, 0.02, 0.0, 0.04, 0.08, 0.03, 0.03, 0.07, 0.03, 0.06, 0.11, 0.1, 0.21, 0.09, 0.14, 0.02, 0.47, 0.07, 0.26, 0.16, 0.01, 0.05, 0.01, 0.1, 0.0, 0.0, 0.0, 0.0, 0.03, 0.0], "other_optical_frequencies_cm-1": [24, 25, 31, 34, 42, 44, 44, 44, 50, 52, 59, 63, 67, 73, 79, 89, 97, 115, 116, 117, 121, 132, 136, 137, 137, 150, 159, 162, 174, 175, 194, 198, 207, 211, 214, 236, 239, 258, 259, 283, 284, 290, 292, 300, 301, 307, 313, 320, 328, 343, 347, 347, 348, 350, 355, 356, 357, 357, 363, 366, 367, 390, 393, 397, 406, 413, 420, 433, 771, 774, 774, 803, 805, 808, 810, 826, 834, 867, 870, 883, 903, 945, 962, 964, 969, 976], "highest_polar_longitudinal_frequency_cm-1": 1007}, "ground_state": {"method": "r²SCAN+U", "program": "dft", "energy_above_hull_meV_per_atom": 0, "magnetic_order": "antiferromagnetic"}, "notes_on_the_results": {"notes": ["Of the 6.45 that the ions add to the mean permittivity, 1.34 comes from the vibration at 45 cm⁻¹ (kinetic energy 63% Tl, 17% Mo and 14% O), 0.98 from that at 47 cm⁻¹ (64% Tl, 18% Mo and 13% O) and 0.74 from that at 64 cm⁻¹ (64% Tl, 17% Mo and 13% O). The lowest vibration that adds 0.1 or more is at 41 cm⁻¹ (99% Tl), and adds 0.17. The polar vibrations' mean frequency, weighted by what each adds and taken over inverse squares, is 65 cm⁻¹.", "The lowest optical vibration's kinetic energy is 54% Tl, 33% O and 13% Mo, and the highest one's 89% O and 11% Mo.", "The structure's symmetry forbids piezoelectricity.", "For comparison, the crystal was relaxed again and calculated wholly in PBEsol, with a U of 2.8 eV on Cr and 4.38 eV on Mo. Its volume there is 0.7% smaller. Its gap on the k-mesh is then 2.68 eV. That gives a mean electronic permittivity of 4.49 and a static one of 11.3, with the lowest vibration at 23 cm⁻¹. That relaxation, and any run in PBEsol with phonons or Berry phases, count in this record's times, but not in its values."]}, "run_times": {"this_property": ["r²SCAN+U finite-difference Γ-point phonons with their ground state (96 atoms, 12 k-points, spin-polarised): 64 min on 16 vCPUs (AMD EPYC).", "r²SCAN+U single point with Berry-phase polarisation, 73 runs (96 atoms, 24 k-points, spin-polarised): 56 s to 9.5 min each on 16 vCPUs, summing to 4.1 h.", "HSE06 single point (96 atoms, 4 k-points, spin-polarised): 3.4 min on 16 vCPUs (AMD EPYC).", "HSE06 DFPT permittivity and Born charges with their ground state (96 atoms, 4 k-points, further k-points of its own for the field's response, spin-polarised): 87 min on 32 vCPUs (Intel Xeon).", "PBEsol+U single point (96 atoms, 8 k-points, spin-polarised): 43 s on 16 vCPUs (Intel Xeon).", "PBEsol+U relaxation, 2 runs (96 atoms, spin-polarised): 58 s (8 k-points, 7 steps) and 75 s (32 k-points, 2 steps) on 16 vCPUs (AMD EPYC).", "PBEsol+U single point with band energies, 3 runs (96 atoms, 32 k-points, spin-polarised): from 68 s (bands at 12 k-points) to 2.0 min (bands at 26 k-points) on 16 vCPUs (AMD EPYC), summing to 5.2 min.", "PBEsol+U DFPT Γ-point phonons, permittivity and Born charges with their ground state (96 atoms, 12 k-points, further k-points of its own for the field's response, spin-polarised): 55 min on 16 vCPUs (AMD EPYC).", "Together these used 147 vCPU-hours."]}}